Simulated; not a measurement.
{"formula": "C22H40N10O8", "space_group": "P-1", "property": "relaxed structure and formation energy", "method": {"name": "r²SCAN+rVV10", "program": "dft", "known_error": "On molecular and organic crystals with hydrogen in our tests, none with a Hubbard U, it put 14 formation energies 0.1 eV per atom below their measured enthalpies, and made volumes 5% too small, on average. Its competing phases and elements may have used any of our builds. Put on one zero, their energies agreed within 0.13 meV per atom in nine of ten, but about one magnetic run in fifty ended in another state."}, "notes": ["The hull is built from a list of measured and predicted phases of these elements, in the same method. Most of those were relaxed by a learned potential and then loosely by DFT, which in a few left the potential's cell as it was.", "The formation energy leaves out zero-point energy, which matters with so much hydrogen, and in our tests those of compounds rich in N–H bonds lay 0.06 to 0.19 eV per atom below their measured enthalpies.", "The cohesive energy is relative to free atoms, and not to free molecules.", "An organic compound can lie far above the hull and still keep, since its bonds change only over high barriers.", "The groups are judged by their atoms' distances, and leave out bonds to metals.", "A label such as C1 counts that element's sites, in the structure's order.", "The formation energy is relative to graphite, H₂ molecules, O₂ molecules and N₂ molecules.", "Our list of phases has no other structure of this formula, so none was compared.", "In a crystal of molecules, the gap in r²SCAN+rVV10 was typically 35 to 45% narrower than by G₀W₀ in our tests."], "values": {"formation_energy_eV_per_atom": -0.379, "energy_above_hull_meV_per_atom": 104, "cohesive_energy_eV_per_atom": 4.55, "band_gap_eV": 4.09, "gap_is_direct": true, "least_direct_gap_eV": 4.09, "density_g_per_cm3": 1.4, "volume_Å3_per_atom": 8.48, "magnetic_order": "none", "covalent_groups_of_non_metals_per_formula_unit": {"C8H12N5": 2, "C6H8O4": 1, "H2O": 4}, "dimensions_of_bonding": 0, "is_polar": false, "nearest_neighbours_Å": {"H–O": 0.97, "H–N": 1.01, "C–H": 1.08, "C–O": 1.26, "C–N": 1.33, "C–C": 1.39}, "neighbours": {"C1, C2, C6, C7 and C9": "1 H at 1.08 Å and 2 C at 1.39 to 1.40 Å (C–C–C 120 to 121°)", "C3 and C4": "2 H at 1.09 Å (106 to 107° apart) and 2 C at 1.51 to 1.52 Å (C–C–C 112 to 113°)", "C5": "2 O at 1.26 and 1.27 Å (123° apart) and 1 C at 1.51 Å", "C8": "2 C at 1.40 Å and 1 N at 1.41 Å", "C10 and C11": "3 N at 1.33 to 1.35 Å", "H1, H4, H5, H6, H7, H8, H9, H10 and H19": "1 C at 1.08 to 1.09 Å", "H2 and H15": "1 O at 0.98 Å, facing 1 O at 1.77 to 1.82 Å (O–H···O 166 to 171°)", "H3": "1 O at 0.97 Å", "H11, H12, H14, H17 and H20": "1 N at 1.02 to 1.03 Å, facing 1 O at 1.80 to 1.95 Å (N–H···O 153 to 170°)", "H13": "1 O at 0.98 Å, facing 1 O at 1.75 Å (O–H···O 179°)", "H16": "1 N at 1.01 Å, facing 1 O at 2.07 Å (N–H···O 144°)", "H18": "1 N at 1.02 Å, facing 1 N at 1.97 Å (N–H···N 174°)", "O1 and O3": "1 C at 1.26 to 1.27 Å", "O2 and O4": "2 H at 0.97 to 0.98 Å (104 to 106° apart)", "N1, N2 and N3": "2 H at 1.01 to 1.03 Å (117 to 121° apart) and 1 C at 1.33 to 1.34 Å", "N4": "1 H at 1.03 Å and 2 C at 1.35 and 1.41 Å (C–N–C 127°)", "N5": "2 C at 1.34 Å (122° apart)"}, "lowest_mixture_of_other_formulas": [{"formula": "NH3·H2O", "space_group": "Pbca", "share_of_atoms": 0.438, "formation_energy_eV_per_atom": -0.675}, {"formula": "C", "share_of_atoms": 0.256}, {"formula": "NH4CH2O2N", "space_group": "Ibam", "share_of_atoms": 0.206, "formation_energy_eV_per_atom": -0.731, "structure_is_from": "the Materials Project"}, {"formula": "NH3", "space_group": "P2_13", "share_of_atoms": 0.1, "formation_energy_eV_per_atom": -0.365, "structure_is_from": "the Materials Project"}], "energy_above_that_mixture_meV_per_atom": 104}, "structure": {"cell": {"a": 6.992, "b": 10.692, "c": 10.909, "alpha": 62.63, "beta": 90.14, "gamma": 71.9}, "sites": [["C", "2i", -0.0074, 0.2427, 0.2956], ["C", "2i", 0.0208, 0.6903, 0.8494], ["C", "2i", 0.0579, 0.4321, 0.6994], ["C", "2i", 0.0556, 0.522, 0.5427], ["C", "2i", 0.1545, 0.2637, 0.7571], ["C", "2i", 0.1474, 0.27, 0.0913], ["C", "2i", 0.1771, 0.1366, 0.3815], ["C", "2i", 0.332, 0.1624, 0.1775], ["C", "2i", 0.3461, 0.0961, 0.3229], ["C", "2i", 0.4207, 0.8035, 0.985], ["C", "2i", 0.4671, 0.5617, 0.1659], ["H", "2i", 0.0178, 0.3584, 0.4903], ["H", "2i", 0.0463, 0.862, 0.2876], ["H", "2i", 0.0821, 0.9784, 0.324], ["H", "2i", 0.0968, 0.5426, 0.2773], ["H", "2i", 0.1389, 0.7278, 0.6577], ["H", "2i", 0.1446, 0.4642, 0.7564], ["H", "2i", 0.1637, 0.6072, 0.9173], ["H", "2i", 0.135, 0.3203, -0.0212], ["H", "2i", 0.212, 0.5065, 0.5219], ["H", "2i", 0.1861, 0.0849, 0.4943], ["H", "2i", 0.1806, 0.823, 0.0895], ["H", "2i", 0.1987, 0.9917, 0.962], ["H", "2i", 0.3462, 0.7631, 0.4534], ["H", "2i", 0.4194, 1.0039, 0.8246], ["H", "2i", 0.4287, 0.2709, 0.5682], ["H", "2i", 0.4581, 0.3529, 0.2877], ["H", "2i", 0.4671, 0.5034, 0.3694], ["H", "2i", 0.463, 0.405, 0.1087], ["H", "2i", 0.4891, 0.0111, 0.3888], ["H", "2i", 0.4981, 0.325, 0.7335], ["O", "2i", 0.0565, 0.1819, 0.8297], ["O", "2i", 0.0959, 0.874, 0.364], ["O", "2i", 0.3288, 0.2106, 0.7318], ["O", "2i", 0.4871, 0.702, 0.5043], ["N", "2i", 0.2665, 0.8778, 0.0255], ["N", "2i", 0.4573, 0.4303, 0.1886], ["N", "2i", 0.4555, 0.5912, 0.2729], ["N", "2i", 0.4958, 0.889, 0.8761], ["N", "2i", 0.4945, 0.6543, 0.0385]], "relaxed_in": "r²SCAN+rVV10", "before_relaxation": {"source": "a measured one from the Crystallography Open Database", "space_group": "P-1", "cell": {"a": 7.156, "b": 10.867, "c": 11.141, "alpha": 61.56, "beta": 88.68, "gamma": 71.7}, "sites": [["C", "2i", 0.0025, 0.2439, 0.293], ["C", "2i", 0.0107, 0.7041, 0.848], ["C", "2i", 0.0513, 0.4282, 0.6975], ["C", "2i", 0.054, 0.5199, 0.5428], ["C", "2i", 0.1502, 0.2612, 0.7552], ["C", "2i", 0.1562, 0.2543, 0.0951], ["C", "2i", 0.184, 0.1519, 0.377], ["C", "2i", 0.3381, 0.1612, 0.1799], ["C", "2i", 0.352, 0.1106, 0.3207], ["C", "2i", 0.4173, 0.8047, 0.9813], ["C", "2i", 0.4714, 0.5632, 0.1629], ["H", "2i", 0.0086, 0.375, 0.4867], ["H", "2i", 0.0496, 0.878, 0.2862], ["H", "2i", 0.08, 0.9784, 0.3179], ["H", "2i", 0.0858, 0.5512, 0.2857], ["H", "2i", 0.11, 0.7292, 0.6692], ["H", "2i", 0.1186, 0.4595, 0.7467], ["H", "2i", 0.1322, 0.6409, 0.905], ["H", "2i", 0.1461, 0.2886, 0.0006], ["H", "2i", 0.191, 0.503, 0.526], ["H", "2i", 0.1938, 0.1175, 0.4715], ["H", "2i", 0.1988, 0.825, 0.0809], ["H", "2i", 0.2073, 0.9789, 0.9648], ["H", "2i", 0.3552, 0.758, 0.4538], ["H", "2i", 0.4216, 0.9952, 0.8251], ["H", "2i", 0.4506, 0.2675, 0.5619], ["H", "2i", 0.4643, 0.3577, 0.2764], ["H", "2i", 0.4696, 0.5125, 0.3521], ["H", "2i", 0.4732, 0.4071, 0.1221], ["H", "2i", 0.4739, 0.0489, 0.3776], ["H", "2i", 0.4966, 0.3356, 0.7376], ["O", "2i", 0.0546, 0.1781, 0.8264], ["O", "2i", 0.0984, 0.8818, 0.3609], ["O", "2i", 0.3234, 0.212, 0.7316], ["O", "2i", 0.4818, 0.7028, 0.5032], ["N", "2i", 0.2659, 0.8759, 0.0229], ["N", "2i", 0.464, 0.4321, 0.1888], ["N", "2i", 0.4654, 0.5914, 0.2676], ["N", "2i", 0.4893, 0.8912, 0.8722], ["N", "2i", 0.4922, 0.6566, 0.0341]]}}, "measured": ["Measured at 150 K: a = 7.156 Å, b = 10.867 Å, c = 11.141 Å, α = 61.56°, β = 88.68° and γ = 71.70° (Acta Crystallographica E, 2011; COD 2228759). The relaxed volume is 5.2% smaller. In the measured cell, the relaxed fractional coordinates put every atom but H within 0.18 Å of its measured place, and every H within 0.35 Å. A measured place of H is often rough, above all where it was found with X-rays, which hardly see H and put it too near the atom that it is bonded to."], "notes_on_the_results": {"notes": ["DFT reaches this structure both by itself and after a learned potential has taken the relaxation's first steps. No distortion of lower symmetry was looked for, except any that an order of spins or orbitals brings, so the crystal may be unstable against one.", "Its volume ends 5% smaller than in the measured structure from which it began. The calculation leaves out thermal and zero-point expansion.", "The strongest bonds, judged by their lengths, form separate C₈H₁₂N₅, C₆H₈O₄ and H₂O groups, and the shortest contact between those is H–O at 1.75 Å. That joins two of one kind of part, and not parts of different kinds. Between atoms other than H it is O–O at 2.73 Å.", "No moments survive from a start with parallel spins.", "The band gap is direct, at the zone-boundary point k = (0, 0, 0.5). Here k is in the reciprocal axes of the conventional cell."]}, "run_times": {"relaxation_and_ground_state": ["The learned potential PET-MAD, first guess at the structure, which DFT may not use (80 atoms): 38 s on 4 vCPUs (Intel Xeon).", "r²SCAN+rVV10 single point, 2 runs (80 atoms, 18 k-points, spin-polarised): 13 to 35 s each on 16 vCPUs.", "r²SCAN+rVV10 relaxation, 3 runs (80 atoms): from 49 s (18 k-points, 15 steps) to 57 s (72 k-points, 2 steps) on 16 vCPUs (Intel Xeon), summing to 2.6 min.", "r²SCAN+rVV10 single point with band energies, 2 runs (80 atoms, 24 k-points): 23 s (bands at 30 k-points) and 41 s (bands at 65 k-points) on 16 vCPUs.", "Together these used 75 vCPU-minutes."]}}